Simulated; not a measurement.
{"formula": "Na2AgNdI6", "space_group": "R3", "property": "refractive index and optical absorption", "method": {"name": "r²SCAN+rVV10 by independent particles, moved to HSE06's gap, without excitons, local fields, phonons or spin–orbit coupling", "program": "our DFT code", "known_error": "We have no test with 4f electrons held in the core, and in our tests on 54 other crystals with direct gaps over 1.2 eV, it missed the refractive index measured below the gap by 3% on average."}, "notes": ["If p, d or f levels of I form a band edge, spin–orbit coupling mixes them, which can shrink the spread between polarisations. The 4f electrons of Nd are held in the core, so every transition from or to them is missing, and the real crystal can absorb light below these onsets.", "The onsets share the error of HSE06's gap. In our tests on 80 compounds of Cu or Ag, HSE06 missed the measured gap by 0.35 eV on average, and was usually too narrow.", "Coordinates of k are in the reciprocal axes of the conventional cell.", "The remaining notes are on the crystal's structure and ground state.", "Nd is calculated as trivalent, with its 4f electrons held in the core, so their moment and levels are left out. Its PAW file is pslibrary's, regenerated with an added f projector that was set by agreement with VASP.", "r²SCAN+rVV10 puts Cu's and Ag's filled d levels too high, so such a compound's gap is typically 1 to 2 eV too narrow, and can close.", "With spin–orbit coupling a gap in r²SCAN+rVV10 is usually too narrow, so it needn't be nearer the real one than the gap without.", "The ground state's values with spin–orbit coupling are our DFT code's without it, plus the changes that VASP finds in r²SCAN, since our DFT code can't add it with our PAW files that hold 4f electrons in the core."], "caution": "Some of these results are doubtful; see the notes after them.", "structure": {"cell": {"a": 7.839, "c": 21.619}, "sites": [["Na", "3a", 0, 0, 0], ["Na", "3a", 0, 0, 0.4862], ["Ag", "3a", 0, 0, 0.2249], ["Nd", "3a", 0, 0, 0.8068], ["I", "9b", 0.0078, 0.3504, 0.0669], ["I", "9b", 0.0253, 0.6782, 0.5689]], "relaxed_in": "r²SCAN+rVV10", "starting_structure": "a calculated one from the Alexandria database"}, "values": {"refractive_index_at_long_wavelengths": 1.99, "electronic_permittivity": 3.97, "refractive_index_at_589_nm": 2.07, "refractive_index_at_589_nm_by_polarisation": {"across c": 2.1, "along c": 2.01}, "birefringence_at_long_wavelengths": 0.07, "birefringence_at_589_nm": 0.084, "abbe_number": 18, "onset_of_direct_absorption_at_1_per_μm_eV": 4.09, "onset_above_band_gap_eV": 0.16, "onset_of_direct_absorption_at_10_per_μm_eV": 4.26, "direct_absorption_at_589_nm_per_μm": 0, "efficiency_of_an_ideal_solar_cell_0.5_μm_thick_by_direct_absorption_percent": 0.0}, "ground_state": {"method": "r²SCAN+rVV10", "program": "our DFT code", "energy_above_hull_meV_per_atom": 46, "magnetic_order_without_4f_moments": "none"}, "notes_on_the_results": {"notes": ["Every transition is moved up by 0.66 eV, which makes the least direct gap 4.09 eV, as in HSE06. The band gap in HSE06 is 3.93 eV, and without phonons nothing is absorbed between the two.", "The transition across r²SCAN+rVV10's least direct gap, at a point near k = (0, 0, 0.67), is allowed: its Kane energy 2|p|²/m is 2.05 eV, as a mean over polarisations (3.1 across c and 0.00 along c). That is summed over the 2 transitions within about 0.03 eV of the lowest.", "Some polarisation reaches 1 per μm at 4.09 eV, and at 4.22 eV all of them do, a spread of 0.13 eV. By axis, it is first reached at 4.09 eV across c and 4.22 eV along c.", "Up to 11 eV, the mean ε₂, smoothed by 0.1 eV, has peaks of 4.9 at 4.7 eV and 5.7 at 7.4 eV.", "Spin–orbit coupling, which is left out, narrows the least direct gap by an estimated 0.27 eV, and may move the onsets by as much.", "The remaining notes are on the crystal's structure and ground state.", "The ground state's band edges weren't searched for again with spin–orbit coupling, so its gap with that may be too wide."]}, "run_times": {"this_property": ["Our DFT code, HSE06 single point with band energies (10 atoms, 16 k-points, bands at 4 k-points): 90 s on 16 vCPUs (Intel Xeon).", "Our DFT code, r²SCAN+rVV10 single point with independent-particle optics (10 atoms, 4×4×4 k-mesh, 145 bands, k·p interpolation between the k-points): 41 s on 4 vCPUs (AMD EPYC).", "Our DFT code, r²SCAN+rVV10 single point with independent-particle optics (10 atoms, 4×4×4 k-mesh, 1 k-point for the optics, 31 empty bands): 41 s on 4 vCPUs (AMD EPYC).", "Together these used 29 vCPU-minutes."]}}